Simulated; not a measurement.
{"formula": "Ta2W", "space_group": "P-3m1", "property": "plasma frequency and Fermi velocity", "method": {"name": "r²SCAN", "program": "The DFT code and BoltzTraP2 26.3.1", "known_error": "In our tests on 28 metals, its plasma frequencies missed the measured ones by 13% in the median and were mostly too high, most of all in the magnets Fe and FeSn, at 1.7 and 2.6 times the measured."}, "notes": ["BoltzTraP2 interpolated the bands from 3297 irreducible k-points. The sums over the Fermi surface are at 300 K, without spin–orbit coupling. The plasma frequency is Drude's, unscreened. All electrons are taken to have one mean free path λ, which isn't calculated. Correlations that make electrons heavier are left out."], "caution": "The crystal's structure or ground state is in some doubt; see the notes after the results.", "structure": {"cell": {"a": 4.584, "c": 2.838}, "sites": [["Ta", "2d", "1/3", "2/3", 0.3161], ["W", "1a", 0, 0, 0]], "relaxed_in": "r²SCAN", "starting_structure": "a calculated one from the Alexandria database"}, "values": {"plasma_frequency_eV": 6.8, "rms_fermi_velocity_1e5_m_per_s": 5.64, "resistivity_times_mean_free_path_1e-16_ohm_m2": 6.57, "lowest_plasma_frequency_eV": 6.6, "highest_plasma_frequency_eV": 6.9, "resistivity_times_mean_free_path_along_best_axis_1e-16_ohm_m2": 6.35, "resistivity_times_mean_free_path_along_worst_axis_1e-16_ohm_m2": 7.07}, "ground_state": {"method": "r²SCAN", "program": "dft", "energy_above_hull_meV_per_atom": 19, "magnetic_order": "none"}, "notes_on_the_results": {"notes": ["The plasma frequency is 6.90 eV in the ab plane and 6.60 along c, with a root mean square of 6.80. On their own k-mesh, these sums have 0.96 states per eV and atom at the Fermi level.", "The resistivity times λ is 6.35 × 10⁻¹⁶ Ω m² in the ab plane and 7.07 along c, with a harmonic mean of 6.57.", "The remaining notes are on the crystal's structure and ground state.", "Another structure of this formula, one from Alexandria in space group I4/mmm, lies 19 meV per atom below the crystal."]}, "run_times": {"this_property": ["r²SCAN single point with band energies, 6 runs (3 atoms, 1,050 k-points): from 14 s (bands at 182 k-points) to 21 s (bands at 1,103 k-points) on 4 vCPUs (Intel Xeon), summing to 1.7 min.", "r²SCAN single point with band energies, 2 runs (3 atoms, 1,050 k-points): 9 s (bands at 1,649 k-points) and 9 s (bands at 1,648 k-points) on 16 vCPUs (Intel Xeon).", "BoltzTraP2, band interpolation and Boltzmann transport, 3 runs (3 atoms, 4 bands): from 9 s (182 irreducible k-points) to 13 s (1,103 irreducible k-points) on 4 vCPUs (AMD EPYC), summing to 35 s.", "BoltzTraP2, band interpolation and Boltzmann transport (3 atoms, 4 bands, 3,297 irreducible k-points): 52 s on 32 vCPUs (AMD EPYC).", "Together these used 42 vCPU-minutes."]}}